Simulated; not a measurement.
{"formula": "C10H16Ga2", "space_group": "P2_1/c", "property": "orbital make-up of the electronic states", "method": {"name": "r²SCAN+rVV10, with Löwdin's projections of the states", "program": "our DFT code", "known_error": "In our tests on 61 crystals, our DFT code and VASP agreed within 0.05 eV on a centre and 1 point on a share nine times in ten, but another choice of orbitals often changes a share by 10 to 60% of itself, and typically moves a centre by 0.1 eV, or by 0.3 for an early metal's d and 0.7 for a metal's p."}, "notes": ["Our DFT code projects the states on free atoms' orbitals, made orthogonal by Löwdin's method, and our own script averages over energy, so counts and shares are approximate.", "A shell's centre is the mean energy of the middle 80% of its filled states, over all its element's atoms, and its marks are the means around their 10% and 90% points. Its count includes its share of the bonds, so a formally empty shell has one too.", "Energies are from the valence-band top, and states are counted down to −12 eV, or −17 for Ga 4s, Ga 4p and C 2p. A shell may have gaps between its marks, so its centre is a mean and needn't be a level. Weight in a distant band can pull a mark far out, and the centre too.", "The shares of the highest filled and the lowest empty state are means over any states that are degenerate with them. Those within 0.3 eV can differ, since a flatter band nearby can outweigh that state.", "The rest of the states lies in shells that aren't named, such as most elements' outer s, or in no orbital, as between the atoms.", "The remaining notes are on the crystal's structure and ground state.", "In a crystal of molecules, the gap in r²SCAN+rVV10 was typically 35 to 45% narrower than by G₀W₀ in our tests."], "values": {"filled_shells": {"Ga 4s": {"electrons_per_atom": 0.9, "centre_eV": -5.02, "lower_mark_eV": -11.2, "upper_mark_eV": -3.2}, "Ga 4p": {"electrons_per_atom": 1.3, "centre_eV": null, "lower_mark_eV": null, "upper_mark_eV": -0.2}, "C 2p": {"electrons_per_atom": 3.4, "centre_eV": -3.49, "lower_mark_eV": -8.6, "upper_mark_eV": -0.5}, "H 1s": {"electrons_per_atom": 0.8, "centre_eV": -5.42, "lower_mark_eV": -11.3, "upper_mark_eV": -2.4}}, "shares_within_0.3_eV_of_the_valence_band_top_percent": {"C 2p": 73, "Ga 4p": 14, "H 1s": 7, "the rest": 5}, "shares_within_0.3_eV_of_the_conduction_band_bottom_percent": {"C 2p": 61, "Ga 4p": 31, "H 1s": 3, "Ga 4s": 1, "the rest": 4}, "shares_of_the_highest_filled_state_percent": {"C 2p": 70, "Ga 4p": 15, "H 1s": 8, "the rest": 6}, "shares_of_the_lowest_empty_state_percent": {"C 2p": 55, "Ga 4p": 35, "H 1s": 3, "Ga 4s": 1, "the rest": 5}}, "structure": {"cell": {"a": 5.606, "b": 14.624, "c": 7.464, "beta": 124.2}, "sites": [["Ga", "4e", 0.0536, 0.1364, 0.0996], ["C", "4e", 0.0433, 0.7355, 0.6108], ["C", "4e", 0.2181, 0.0241, 0.8411], ["C", "4e", 0.2657, 0.5557, 0.4616], ["C", "4e", 0.4331, 0.1185, 0.3681], ["C", "4e", 0.4474, 0.0782, 0.8793], ["H", "4e", -0.0013, 0.0435, 0.7123], ["H", "4e", 0.0604, 0.2003, 0.4706], ["H", "4e", 0.0344, 0.215, 0.7898], ["H", "4e", 0.2752, 0.7471, 0.717], ["H", "4e", 0.4184, 0.0738, 0.4788], ["H", "4e", 0.4015, 0.1395, 0.7826], ["H", "4e", 0.4176, 0.5879, 0.1648], ["H", "4e", 0.4768, 0.6838, 0.0511]], "relaxed_in": "r²SCAN+rVV10", "starting_structure": "a measured one from the Crystallography Open Database"}, "ground_state": {"method": "r²SCAN+rVV10", "program": "our DFT code", "energy_above_hull_meV_per_atom": 149, "magnetic_order": "none"}, "notes_on_the_results": {"notes": ["Part of Ga 4p lies far down, among the s bands, which pull its lower mark down to −11.8 eV, and can pull its centre too, which comes out at −3.03 eV, so neither is given as a value.", "The remaining notes are on the crystal's structure and ground state.", "Its volume ends 8% smaller than in the measured structure from which it began. The calculation leaves out thermal and zero-point expansion."]}, "run_times": {"this_property": ["Our DFT code, r²SCAN+rVV10 single point with density of states (56 atoms, 60 k-points, 360-point k-mesh for the density of states): 73 s on 16 vCPUs (AMD EPYC)."]}}